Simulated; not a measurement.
{"formula": "NiGaTe2", "space_group": "I-42d", "property": "electric field gradients and quadrupole couplings", "method": {"name": "r²SCAN+rVV10", "program": "our DFT code", "known_error": "In our tests on 74 crystals, none a known magnet or with a U, 83 quadrupole couplings lay typically 10% from the measured ones, but small ones can be far off, and in four salts with nearly degenerate d orbitals Fe's Mössbauer splittings were mostly 1.6 to 3 times too large."}, "notes": ["The gradients are for atoms at rest. Vzz is the tensor's principal value of largest size. A coupling is the size of eQVzz/h, for the isotope's tabulated quadrupole moment Q (Stone, IAEA, INDC(NDS)-0833, 2021).", "Spin–orbit coupling is left out, which can move the gradients at and beside Te. In our tests it moved some heavy elements' by next to nothing, and Bi's in Bi₂Se₃ by over half.", "The gradient at Ni is less sure than the known error says. In our repeats of gradients over 0.3 × 10²¹ V/m² that passed our other checks, our DFT code's and VASP's sizes differed by over a quarter at 17 of 48 sites of Ni and 12 of 44 of Ir, against 4% of all others.", "The gradients are those of the magnetic state, whose order, uneven filling of the orbitals or slight distortion can give a site a gradient or an asymmetry that the structure's symmetry forbids. Where it makes a site's atoms differ, the largest is given. An NQR line leaves out the hyperfine field of that order, which would split it."], "caution": "Some of these results are doubtful; see the notes after them.", "values": {"sites": {"Ni": {"Vzz_1e21_V_per_m2": -1.28, "asymmetry": 0.0, "isotope": "61Ni", "quadrupole_coupling_size_MHz": 5.03, "highest_NQR_line_MHz": 2.51}, "Ga": {"Vzz_1e21_V_per_m2": 0.21, "asymmetry": 0.0, "Vzz_axis": "along c", "isotope": "69Ga", "quadrupole_coupling_size_MHz": 0.853, "highest_NQR_line_MHz": 0.427}, "Te": {"Vzz_1e21_V_per_m2": -22.8, "asymmetry": 0.67}}}, "structure": {"cell": {"a": 5.918, "c": 11.74}, "sites": [["Ni", "4a", 0, 0, 0], ["Ga", "4b", 0, 0, 0.5], ["Te", "8d", 0.2214, 0.25, 0.125]], "relaxed_in": "r²SCAN+rVV10", "starting_structure": "a calculated one from the Alexandria database"}, "ground_state": {"method": "r²SCAN+rVV10", "program": "our DFT code", "energy_above_hull_meV_per_atom": 114, "magnetic_order": "ferromagnetic"}, "notes_on_the_results": {"notes": ["At Ga, a coarser mesh of k-points changes the gradient by 8%.", "By Löwdin's projections, Ga's p orbital along the axis of Vzz holds 0.63 electrons, and the two across it 0.63 each on average. These counts move charge from anions to cations, so they compare only between sites with like neighbours, and to about 0.03 electron. In our tests an imbalance of under 0.2 electron followed the gradient poorly.", "At Ni and Te, a coarser mesh of k-points may change the gradient by up to a quarter, or by 0.04 × 10²¹ V/m² where it is small.", "The remaining notes are on the crystal's structure and ground state.", "DFT often gives a metal weak moments that the real one lacks, so this one's may not be real.", "The Ni ions lie on a symmetry axis and, by a rough count from the net moment, may have their d level partly filled, and no run started from a Jahn–Teller distortion that alternates from ion to ion. So r²SCAN+rVV10 could have missed a gap that needs such a distortion, or an order of the orbitals or charges."]}, "run_times": {"this_property": ["Our DFT code, r²SCAN+rVV10 single point with electric field gradients, 2 runs (8 atoms, spin-polarised): 2.0 min (972 k-points) and 4.4 min (2,025 k-points) on 16 vCPUs (Intel Xeon).", "Our DFT code, r²SCAN+rVV10 single point (8 atoms, 432 k-points, spin-polarised): 37 s on 16 vCPUs (AMD EPYC).", "Together these used 1.9 vCPU-hours."]}}